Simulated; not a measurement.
{"formula": "SnSbO4", "space_group": "Cmmm", "property": "large polarons", "method": {"name": "r²SCAN, by Fröhlich's model and Feynman's solution of it, from the band masses, the Born charges and the vibrations at Γ", "program": "dft", "known_error": "In our tests on six simple semiconductors and halides, the electrons' coupling lay within 20% of the value that follows from measurements in five (listed by Devreese, arXiv:cond-mat/0004497) and was half of it in CuCl (whose measured phonon we took from memory), and holes, edges of d or f bands and compounds of Pb, Bi or Po weren't tested."}, "notes": ["Spin–orbit coupling is left out. Where an edge is made of the levels of Sn or Sb, other than s levels, it can change that carrier's mass severalfold, and the other values change with the mass.", "Masses are in electron masses, at the polar phonons' energy from each band edge, and α is the Fröhlich coupling. The model leaves out short-range forces, which can trap a carrier whatever its α.", "Here k is in the reciprocal vectors of the cell that is given."], "caution": "Some of these results are doubtful; see the notes after them.", "values": {"electron_frohlich_coupling": 1.56, "electron_polaron_binding_meV": 92, "electron_polaron_mass_m_e": 0.89, "hole_frohlich_coupling": 1.74, "hole_polaron_binding_meV": 102, "hole_polaron_mass_m_e": 0.96, "mean_longitudinal_polar_phonon_meV": 58}, "structure": {"cell": {"a": 6.772, "b": 6.862, "c": 6.591}, "sites": [["Sn", "4k", 0, 0, 0.2468], ["Sb", "2b", 0.5, 0, 0], ["Sb", "2c", 0.5, 0, 0.5], ["O", "4i", 0, 0.2002, 0], ["O", "4j", 0, 0.1817, 0.5], ["O", "8o", 0.3045, 0, 0.2235]], "relaxed_in": "r²SCAN", "starting_structure": "a calculated one from the Alexandria database"}, "ground_state": {"method": "r²SCAN", "program": "dft", "energy_above_hull_meV_per_atom": 118, "magnetic_order": "none"}, "notes_on_the_results": {"notes": ["ε∞ is 6.32 and ε₀ is 26.5, and 1/ε∞ − 1/ε₀, as a mean over directions, is 0.120. The longitudinal polar modes that screen most lie between 34 and 86 meV.", "Electrons, at the zone-boundary point k = (0, 0, 0.5): the conductivity mass is 0.66, and α uses ⟨√m⟩² = 0.68. Summed over the polar modes, α is 1.56, and with a mean phonon of 58 meV the length √(ħ/2mω) is 9.9 Å. The polaron is bound by 91.6 meV, and its mass is 0.89.", "Holes, at the zone-boundary point k = (0.5, 0.5, 0.5): the conductivity mass is 0.60, and α uses ⟨√m⟩² = 0.83. Summed over the polar modes, α is 1.74, and with a mean phonon of 57 meV the length √(ħ/2mω) is 8.9 Å. The polaron is bound by 102 meV, and its mass is 0.96. With the band's anisotropy, the coupling is taken to add to the polaron's mass as α = 2.34 would in a round band. By direction and band, the masses run from about 0.30 to 8.1 or more, so one mass stands for them only roughly.", "With so narrow a calculated gap, ε∞ and a light band's mass can be far off, and the polarons' values with them.", "The remaining notes are on the crystal's structure and ground state.", "At its size, the gap in r²SCAN is typically 20 to 40% too narrow, by our tests, and can be under half the real one."]}, "run_times": {"this_property": ["r²SCAN DFPT Γ-point phonons, permittivity and Born charges with their ground state (12 atoms, 150 k-points, 800-point k-mesh for the density and further k-points of its own for the field's response): 2.1 min on 16 vCPUs (Intel Xeon).", "r²SCAN single point with band energies, 3 runs (12 atoms, 150 k-points): from 15 s (bands at 56 k-points) to 18 s (bands at 91 k-points) on 4 vCPUs (Intel Xeon), summing to 48 s.", "Together these used 37 vCPU-minutes."]}}